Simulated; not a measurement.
{"formula": "SrFePuO6", "space_group": "P-31c", "property": "magnetic ordering temperature, exchange couplings and magnons", "method": {"name": "r²SCAN+U (U = 2.5 eV on Fe and 1 eV on Pu) fit to collinear orders' energies, with a classical Monte Carlo", "program": "The DFT code and UppASD 6.0.2", "known_error": "On oxides and fluorides with a U it was mostly too low, and came within a quarter of the measured ordering temperature for 7 of 9 in our first test but only 1 of 11 in a second, where it gave 0.1 to 2 times the measured one, and it was far too high for a ferromagnetic iodide."}, "notes": ["These values belong to the calculated collinear order, which may well not be the real one, and another order would have others.", "The couplings are from the energies of collinear orders, with the relaxed crystal held. 12 runs were made, in cells of up to 36 atoms. The k-meshes have 20 to 48 points.", "The Curie–Weiss temperature is much rougher than an ordering temperature, and can have the wrong sign where couplings compete.", "With a U the couplings and magnons may still be too strong. Classical spins order too low, which can hide that in the temperature.", "The remaining notes are on the crystal's structure and ground state.", "In our tests on oxides, the gap in r²SCAN with a U missed measured ones by 0.5 eV on average, and was about as often too wide as too narrow.", "With spin–orbit coupling a gap in r²SCAN+U is usually too narrow, so it needn't be nearer the real one than the gap without.", "r²SCAN+U can choose the wrong magnetic order, or give one to a crystal that really has none."], "caution": "The crystal's structure or ground state is in some doubt; see the notes after the results.", "structure": {"cell": {"a": 5.336, "c": 10.714}, "sites": [["Sr", "2b", 0, 0, 0], ["Fe", "2c", "1/3", "2/3", 0.25], ["Pu", "2d", "2/3", "1/3", 0.25], ["O", "12i", 0.004, 0.3709, 0.648]], "relaxed_in": "r²SCAN+U (U = 2.5 eV on Fe and 1 eV on Pu)", "starting_structure": "a calculated one from the Alexandria database"}, "values": {"curie_temperature_K": null}, "ground_state": {"method": "r²SCAN+U", "program": "dft", "energy_above_hull_meV_per_atom": 101, "magnetic_order": "ferromagnetic", "kind_of_order_is_decided_in_this_method": false}, "notes_on_the_results": {"notes": ["Because of the f moments of Pu, none of the figures below is given as a value.", "They are fitted to E = −Σ J e·e over pairs of unit vectors, so a positive J favours parallel spins. There are 7 couplings, out to 6.2 Å, which take in those of longer bonds. Of the couplings, 4 are too small to tell from none, and taken as none. The fit misses the energies by 0.12 meV per spin, where those energies span 6.2 meV per spin. So large a misfit could hide weak couplings that matter, so the results are rough. The spins are Fe 4.5 and Pu 1.5 μB, as their shares of the net moment when all are parallel. Spin–orbit coupling is left out, and the functional describes the f moments of Pu badly, so what follows may be far from the truth.", "The chief couplings in meV, each with the first atom's number of such neighbours: Fe–Pu +1.97 (3 at 3.08 Å), +0.08 (2 at 5.36 Å); Fe–Fe −0.50 (6 at 5.34 Å).", "All of one atom's couplings add up to: Fe +3.05, Pu +6.07 meV.", "In the model this order is stable against every small turn, so no spiral, canting or other order lies lower.", "In a classical Monte Carlo (UppASD) it orders at 6.6 K, against 18 K in mean field. The Curie–Weiss temperature is +3.3 K for these classical spins.", "Magnons, by UppASD's linear spin-wave theory without anisotropy: their band is 11 meV wide, and the stiffness D of ħω = Dq² is 2.0 meV Å², the geometric mean of three principal values that run from 1.6 to 2.2. That is an exchange stiffness A of 0.04 pJ/m.", "With the same couplings, quantum spins that all had one S would have mean-field and Curie–Weiss temperatures (S + 1)/S times as large as these classical ones. But the model's moments differ in size, and if the real spins do too, no such factor holds.", "The remaining notes are on the crystal's structure and ground state.", "The ground state's moments on plutonium are the spins alone, without the orbital moments that spin–orbit coupling brings. The real moments on plutonium, and their order, may be quite different, or they may vanish.", "The magnetic order is undecided, since the lowest states are too close to rank with confidence."]}, "run_times": {"this_property": ["r²SCAN+U single point, 5 runs (18 atoms, 48 k-points, spin-polarised): 65 s to 1.7 min each on 4 vCPUs (Intel Xeon), summing to 7.0 min.", "r²SCAN+U single point, 7 runs (36 atoms, 20 k-points, spin-polarised): 24 to 84 s each on 16 vCPUs (Intel Xeon), summing to 5.2 min.", "UppASD, classical Heisenberg Monte Carlo temperature scan with the model's ground state and spin waves (4 spins and 16 couplings per cell, supercells of some thousands of spins): 20 s on 16 vCPUs (AMD EPYC).", "Together these used 1.9 vCPU-hours."]}}